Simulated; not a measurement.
{"formula": "Y2Co2Zn", "space_group": "P4/mbm", "property": "magnetic ground state among collinear orders", "method": {"name": "r²SCAN", "program": "dft", "known_error": "On metals of V to Ni other than oxides and halides in our tests, it told rightly whether a magnet has a net moment or is an antiferromagnet in 82 of 96, made strong magnets' net moments 14% too large on average, and gave moments to 13 of 22 that have no magnetic order. Its competing phases and elements may have used any of our builds. Put on one zero, their energies agreed within 0.13 meV per atom in nine of ten, but about one magnetic run in fifty ended in another state."}, "notes": ["The moments are spins alone, and a site's is that within a sphere whose radius is about 0.4 of its atom's shortest bond.", "r²SCAN puts the magnetic metals Cr, Fe and Co too low in energy beside many of their compounds, so one that has been made can seem unstable, most of all where that element is among its competing phases.", "Plain r²SCAN's moments in the antiferromagnetic metals that we tested were about right where the measured ones are large, but 1 to 2 μB too high where those are about 2 μB or less. Plain r²SCAN also gives moments, small or large, to many metals that have no magnetic order."], "caution": "Some of these results are doubtful; see the notes after them.", "values": {"magnetic_order": "antiferromagnetic", "kind_of_order_is_decided_in_this_method": false, "net_moment_μB_per_formula_unit": 0.0, "site_moments_μB": {"Y": [0.15, -0.15, 0.0], "Co": [1.39, -1.39], "Zn": [0.03, -0.03]}, "list_of_orders": [{"order": "parallel spins", "energy_meV_per_magnetic_atom": 0}, {"order": "the ground state's order (spins opposed in none of the Co–Co pairs at 2.23 Å, half at 3.91 Å and none at 3.98 Å)", "energy_meV_per_magnetic_atom": 2.3}, {"order": "spins opposed in none of the Co–Co pairs at 2.23 Å, none at 3.91 Å and all at 3.98 Å", "energy_meV_per_magnetic_atom": 12.6}, {"order": "spins opposed in none of the Co–Co pairs at 2.23 Å, all at 3.91 Å and none at 3.98 Å", "energy_meV_per_magnetic_atom": 25}, {"order": "spins opposed in all of the Co–Co pairs at 2.23 Å, none at 3.91 Å and half at 3.98 Å", "energy_meV_per_magnetic_atom": 92}]}, "structure": {"cell": {"a": 6.871, "c": 4.019}, "sites": [["Y", "4g", 0.1809, 0.6809, 0], ["Co", "4h", 0.3858, 0.8858, 0.5], ["Zn", "2b", 0, 0, 0.5]], "relaxed_in": "r²SCAN", "starting_structure": "a calculated one from the Alexandria database"}, "ground_state": {"method": "r²SCAN", "program": "dft", "energy_above_hull_meV_per_atom": 138}, "notes_on_the_results": {"notes": ["By their coarse meshes of k-points, the list's energies can be several meV off.", "Another structure of this formula, one from Alexandria in space group Immm, lies 82 meV per atom below the crystal.", "The magnetic order is undecided, since the lowest states are too close to rank with confidence. One of them has a net moment of 1.8 μB per formula unit, and the values are for another. Spins are parallel out to 3.91 Å, and opposed in half of the Co–Co pairs at 4.02 Å and in half at 4.59 Å. The spins form (001) layers 4.0 Å apart, two up and two down.", "This is the lowest state found from 13 collinear starts. The list's distances and energies, per Co, are from rougher runs with fewer k-points, on the structure relaxed from parallel spins. With the two compared states relaxed and with the full k-points, this state lies 1.7 meV per Co below parallel spins. The list leaves out further states, from +40 up.", "In its magnetic order, a distortion shifts atoms by up to 0.01 Å, which is averaged out in the structure that is given."]}}